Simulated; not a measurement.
{"formula": "Ba2NiPt4Sb3", "space_group": "P-4m2", "property": "orbital make-up of the electronic states", "method": {"name": "r²SCAN, with Löwdin's projections of the states", "program": "our DFT code", "known_error": "In our tests on 61 crystals, our DFT code and VASP agreed within 0.05 eV on a centre and 1 point on a share nine times in ten, but another choice of orbitals often changes a share by 10 to 60% of itself, and typically moves a centre by 0.1 eV, or by 0.3 for an early metal's d and 0.7 for a metal's p."}, "notes": ["Our DFT code projects the states on free atoms' orbitals, made orthogonal by Löwdin's method, and our own script averages over energy, so counts and shares are approximate.", "A shell's centre is the mean energy of the middle 80% of its filled states, over all its element's atoms, and its marks are the means around their 10% and 90% points. Its count includes its share of the bonds, so a formally empty shell has one too.", "Energies are from the Fermi level, and states are counted down to −12 eV, or −17 for Ba 5p, Sb 5s and Sb 5p. A shell may have gaps between its marks, so its centre is a mean and needn't be a level. Weight in a distant band can pull a mark far out, and the centre too.", "Densities of states are of both spins, and are converged to about 5%, except beside narrow peaks and in dips. Those at the Fermi level are averaged over about 0.1 eV, so beside a steep edge they take in its tail.", "The rest of the states lies in shells that aren't named, such as most elements' outer s, or in no orbital, as between the atoms. Most metals' empty p shells aren't projected on, so their neighbours' counts and shares take in part of that weight.", "The empty d shell of Ba is projected on for the shares, and not for the counts.", "The d shell of Ba is wide enough to take in part of the neighbours' states, so its weight at the Fermi level can be too high.", "These states are calculated without spin–orbit coupling, which would split Ba 5p, Pt 5d and Sb 5p.", "The remaining notes are on the crystal's structure and ground state.", "r²SCAN can give a metal moments that are too large, or that the real one lacks, and can choose the wrong order."], "caution": "The crystal's structure or ground state is in some doubt; see the notes after the results.", "structure": {"cell": {"a": 4.7, "c": 10.459}, "sites": [["Ba", "2g", 0, 0.5, 0.2445], ["Ni", "1a", 0, 0, 0], ["Pt", "1c", 0.5, 0.5, 0.5], ["Pt", "1d", 0, 0, 0.5], ["Pt", "2g", 0, 0.5, 0.8863], ["Sb", "1b", 0.5, 0.5, 0], ["Sb", "2g", 0, 0.5, 0.6274]], "relaxed_in": "r²SCAN", "starting_structure": "a calculated one from the Alexandria database"}, "values": {"filled_shells": {"Ba 5p": {"electrons_per_atom": 6.0, "centre_eV": -13.35, "lower_mark_eV": -13.6, "upper_mark_eV": -12.2}, "Ni 3d": {"electrons_per_atom": 8.8, "centre_eV": -1.9, "lower_mark_eV": -3.7, "upper_mark_eV": -0.7}, "Pt 5d": {"electrons_per_atom": 9.2, "centre_eV": -3.33, "lower_mark_eV": -4.9, "upper_mark_eV": -1.5}, "Sb 5s": {"electrons_per_atom": 1.7, "centre_eV": -9.96, "lower_mark_eV": -11.4, "upper_mark_eV": -4.0}, "Sb 5p": {"electrons_per_atom": 3.7, "centre_eV": -3.74, "lower_mark_eV": -6.0, "upper_mark_eV": -0.6}}, "states_at_the_fermi_level_per_eV_per_atom": 0.46, "mean_states_per_eV_per_atom_in_ranges_from_the_fermi_level": {"−1.5 to 0 eV": 0.76, "−0.3 to 0 eV": 0.41, "0 to 0.3 eV": 0.61, "0 to 1.5 eV": 0.4}, "shares_at_the_fermi_level_percent": {"Sb 5p": 27, "Pt 5d": 27, "Ba 5d": 16, "Ni 3d": 16, "Sb 5s": 2, "the rest": 11}, "states_at_the_fermi_level_per_eV_per_atom_of_its_element": {"Ba 5d": 0.38, "Ni 3d": 0.76, "Pt 5d": 0.31, "Sb 5s": 0.032, "Sb 5p": 0.42}}, "ground_state": {"method": "r²SCAN", "program": "our DFT code", "energy_above_hull_meV_per_atom": 60, "magnetic_order": "antiferromagnetic"}, "notes_on_the_results": {"notes": ["Within 1.5 eV of the Fermi level the density of states, per eV and atom and averaged over about 0.1 eV, is highest (1.02) at −0.90 eV. Within 1.5 eV of the Fermi level it is lowest (0.27) at +1.40 eV.", "The remaining notes are on the crystal's structure and ground state.", "In its magnetic order, a distortion shifts atoms by up to 0.04 Å, which is averaged out in the structure that is given."]}, "run_times": {"this_property": ["Our DFT code, r²SCAN single point with density of states, 2 runs (20 atoms, 128 k-points, 896-point k-mesh for the density of states, spin-polarised): 4.3 to 6.4 min each on 16 vCPUs (AMD EPYC).", "Of these, the runs added for the analysis of the shells (methods run: r²SCAN) used 69 vCPU-minutes.", "Of these, the runs added for the analysis of the Fermi level (methods run: r²SCAN) used 1.7 vCPU-hours.", "A calculation may also rest on runs that weren't added for it."]}}